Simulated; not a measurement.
{"formula": "HgGa2TeS3", "space_group": "P1", "property": "Bader charges", "method": {"name": "r²SCAN+rVV10, with Bader's analysis of the density", "program": "our DFT code", "known_error": "In our tests on over 100 crystals, our DFT code's and VASP's mean charges of an element differed by 0.01 e in the median, and by about 0.3 e at most, in perchlorates, where our DFT code's match a calculation with all the electrons."}, "notes": ["A Bader charge is not an oxidation state: in a salt it's usually smaller, and in an alloy it also counts how the atoms share the space.", "Our own script averages the atoms' charges, and gives any maximum of the density on a bond between two like atoms of a non-metal or metalloid to those atoms.", "The values leave out spin–orbit coupling.", "The remaining notes are on the crystal's structure and ground state.", "The gap in r²SCAN+rVV10 is typically 20 to 30% too narrow, by our tests."], "structure": {"cell": {"a": 5.641, "b": 5.814, "c": 6.498, "alpha": 113.61, "beta": 113.58, "gamma": 92.32}, "sites": [["Hg", "1a", 0, 0, 0], ["Ga", "1a", 0.5015, 0.4827, 0.9919], ["Ga", "1a", 0.7597, 0.2672, 0.511], ["Te", "1a", 0.3874, 0.8505, 0.3039], ["S", "1a", 0.1259, 0.1492, 0.7278], ["S", "1a", 0.6049, 0.5872, 0.7299], ["S", "1a", 0.8544, 0.3882, 0.2528]], "relaxed_in": "r²SCAN+rVV10", "starting_structure": "a calculated one from the Open Quantum Materials Database"}, "values": {"mean_charges_e": {"Hg": 0.46, "Ga": 1.16, "Te": -0.28, "S": -0.83}, "mean_basin_volumes_Å3": {"Hg": 25.5, "Ga": 13.8, "Te": 35.8, "S": 28.3}}, "ground_state": {"method": "r²SCAN+rVV10", "program": "our DFT code", "energy_above_hull_meV_per_atom": 52, "magnetic_order": "none"}, "run_times": {"this_property": ["Our DFT code, r²SCAN+rVV10 single point with Bader charges (7 atoms, 280 k-points): 19 s on 16 vCPUs (Intel Xeon)."]}}